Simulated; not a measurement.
{"formula": "RbKSiSe3", "space_group": "C2/m", "property": "spin–orbit splittings at the band edges", "method": {"name": "r²SCAN with spin–orbit coupling", "program": "dft", "known_error": "In our tests on 11 semiconductors with no atom heavier than tellurium, r²SCAN's split-off energies were typically 5% under the measured ones (in Carrier and Wei, arXiv:cond-mat/0403409), while its gaps are usually too narrow, and its spin splittings have had only one test against measurement (Sakano et al., arXiv:1205.3005)."}, "notes": ["The bands, and so the gap, were made self-consistent with spin–orbit coupling, with no atom moved.", "The crystal has an inversion, which with time reversal keeps every level twofold, so no band's spins are split.", "Coordinates of k are in the reciprocal axes of the conventional cell.", "The remaining notes are on the crystal's structure and ground state.", "The gap in r²SCAN+rVV10 is typically 20 to 30% too narrow, by our tests."], "caution": "The crystal's structure or ground state is in some doubt; see the notes after the results.", "structure": {"cell": {"a": 13.442, "b": 6.993, "c": 9.598, "beta": 123}, "sites": [["Rb", "4i", 0.0865, 0, 0.3697], ["K", "4i", 0.3143, 0, 0.1857], ["Si", "4i", 0.3836, 0, 0.8193], ["Se", "4g", 0, 0.2525, 0], ["Se", "4i", 0.2061, 0, 0.785], ["Se", "4i", 0.3913, 0, 0.5939]], "relaxed_in": "r²SCAN+rVV10", "starting_structure": "a calculated one, made by putting other elements into a structure from the Materials Project or the Crystallography Open Database and relaxing it with the learned potential PET-OMat"}, "values": {"r²SCAN_gap_without_the_coupling_eV": 2.33, "r²SCAN_gap_with_the_coupling_eV": 2.33, "valence_top_at": "Γ", "conduction_bottom_at": "zone-boundary point k = (1, 0, −0.5)", "valence_spin_splitting_meV": 0, "valence_spin_splitting_coefficient_α_eV_Å": 0, "conduction_spin_splitting_meV": 0, "conduction_spin_splitting_coefficient_α_eV_Å": 0}, "ground_state": {"method": "r²SCAN+rVV10", "program": "dft", "energy_above_hull_meV_per_atom": 9, "magnetic_order": "none"}, "notes_on_the_results": {"notes": ["Without the coupling, neither edge is a threefold level that lies clear of the other bands, so no split-off energy is given.", "The remaining notes are on the crystal's structure and ground state.", "The crystal lies 9 meV per atom above another structure of this formula, one from OQMD in space group C2/m too but with its atoms arranged differently."]}, "run_times": {"this_property": ["r²SCAN single point, 2 runs (12 atoms): 18 s (30 k-points) and 30 s (108 k-points) on 4 vCPUs (Intel Xeon).", "r²SCAN single point with band energies (12 atoms, 30 k-points, bands at 73 k-points): 14 s on 16 vCPUs (Intel Xeon).", "r²SCAN single point with band energies (12 atoms, 30 k-points, bands at 32 k-points): 33 s on 4 vCPUs (Intel Xeon).", "r²SCAN+SOC single point with band energies (12 atoms, 30 k-points, with a search for the band edges over many further k-points): 28 s on 16 vCPUs (Intel Xeon).", "Together these used 17 vCPU-minutes."]}}